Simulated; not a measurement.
{"material": "amorphous SiO₂/largely crystalline HfO₂ with an oxide layer of 75% Zr and 25% Nd", "family": "dipole layers between amorphous silica and largely crystalline hafnia", "design": {"dopant": "Zr", "codopant": "Nd", "share": 25}, "added_cations_1e14_per_cm2": {"Nd": 1.81, "Zr": 5.44}, "method": "Learned potentials made this structure. NEP89 quenched the two films, and PET-MAD relaxed them, and then, with every mass set to 25 u, melted the middle of the stack at 5000 K, held it at 3200 K for 4.5 ps, cooled it to 1400 K in 9 ps and then to 100 K, and relaxed it. r²SCAN in our DFT code at 500 eV (PAW, Γ point, dipole correction) then relaxed it for up to 12 steps, towards 0.12 eV/Å. Atoms tagged 0 stayed where the potentials put them, and those tagged 2 moved as one body. The undoped stacks' and crystalline oxides' values were calculated beforehand in our DFT code, with the same PAW files. A threshold shift is the vacuum step of a blank, which is the same stack with a layer of HfO₂, less this stack's. The learned potential is poor for open 4f shells, so it melted La in place of Nd, and only the DFT relaxation tells the two apart. There Nd is trivalent, with its 4f electrons held in the core, so their levels are left out of the gap.", "check_against_measurements": "This method missed its check: for six elements, differences between mean shifts were 0.32 V off, where 0.25 was allowed and predicting no change gives 0.44. That supports a large change's direction, and not its size. The other quantities are unchecked. No measured shift was compared for Nd. No measured shift was compared for Zr.", "limits": "There is no silicon channel, gate metal or fixed charge, and the layer was put at the interface by hand. The potentials have no explicit long-range electrostatics. PET-MAD's energies favour large dipoles more than r²SCAN's do, so it probably exaggerates differences between layers. The slab's free faces can set its gap. The melt's height is fixed by an assumed volume for each oxide, which the added thickness mostly repeats.", "note": "This is one small glass. Its step scatters from glass to glass by 0.6 to 1.2 V, depending on the layer, so only the mean of many is a prediction. A state's shares are as our DFT code divides it among the atoms, and another division would give other shares.", "caution": "Some of these results are doubtful; see the notes after them.", "zero_of_the_shifts": "The blank only adds HfO₂ to HfO₂, which should shift nothing, yet its vacuum step lies 0.26 ± 0.05 V from that of the stack with no layer, for an unknown cause. So the zero of these shifts is unsure by about that much, and those from the blank were mostly more negative than the measured ones. This layer's mean shift is negative from the blank and positive from the stack with no layer, so the calculation doesn't show which way it moves a threshold.", "threshold_shift_of_all_cells_V": {"mean": -0.208, "standard_error": 0.073, "cells": 128, "mean_from_the_stack_with_no_layer": 0.056}, "r2SCAN": {"vacuum_step_hafnia_less_silica_eV": -1.589, "slab_gap_eV": 4.128, "highest_filled_state_shares": {"O": 0.93, "Si": 0.0, "Hf": 0.05, "Nd": 0.0, "Zr": 0.01}, "lowest_empty_state_shares": {"O": 0.37, "Si": 0.01, "Hf": 0.03, "Nd": 0.01, "Zr": 0.57}, "threshold_shift_V": -0.307, "largest_force_left_eV_per_angstrom": 0.312, "dopants": {"Nd": {"effective_coordination_number": 6.42, "oxygen_bond_angstrom": 2.45, "share_of_its_oxygens_on_Si": 0.38, "share_of_its_oxygens_on_Hf": 0.62}, "Zr": {"effective_coordination_number": 4.8, "oxygen_bond_angstrom": 2.038, "share_of_its_oxygens_on_Si": 0.6, "share_of_its_oxygens_on_Hf": 0.28}}, "Si_O_Si_bridges": 40, "oxygens_on_one_Si": 16, "O_O_bonds": 0}, "structure_from_the_learned_potentials": {"cell_angstrom": [10.5, 10.5, 29.0], "elements": "O O O O Si Si O Si Si Si Si O O Si O O O O Si O O O Si O O O Si Si O Si Si Si Si O O O O Si O O O Si O Si O O O O Si O O O O O O Si Si O Si O O O O O Si O O O O Si O O Hf O O O O O O O O O O O O O O Hf O Hf O Hf O O Hf O O O O O Hf Hf O Hf O O O O O Hf O Hf Hf Hf O Hf O Hf O Hf O O O O O O Hf Hf Hf O Hf O O O Hf Hf Hf O O O O Hf Hf O Nd O Zr Zr O O O Zr Zr Nd O O O O O Zr O Zr O O O O O", "tags": "11100110101111110100100100100100010101110111101110000011010011101010010111211112112221122211221212112121222222211222121212121112221211212112111211111111111111111111111", "positions_angstrom": [[1.54, 3.032, 10.35], [7.525, 8.545, 14.028], [9.664, 7.632, 15.296], [1.158, 9.436, 7.164], [10.282, 9.322, 7.971], [6.718, 6.617, 12.178], [5.387, 3.068, 15.444], [3.871, 9.848, 6.479], [1.683, 1.513, 14.353], [7.702, 5.45, 6.43], [4.0, 0.15, 9.373], [6.334, 8.091, 11.578], [1.495, 5.592, 10.951], [7.966, 9.78, 13.118], [3.82, 6.894, 10.409], [9.991, 2.982, 11.982], [6.388, 6.367, 6.231], [0.553, 0.661, 11.436], [8.786, 3.986, 8.823], [4.925, 8.612, 6.309], [10.258, 4.558, 9.158], [4.45, 1.598, 8.8], [5.206, 7.167, 6.992], [8.65, 1.145, 10.691], [5.641, 7.363, 8.557], [8.546, 9.056, 5.391], [2.582, 6.69, 11.438], [4.771, 2.083, 7.287], [7.656, 3.997, 5.696], [1.249, 4.535, 9.755], [1.164, 9.407, 5.553], [3.706, 4.853, 7.887], [9.131, 0.048, 5.794], [4.844, 4.888, 9.018], [3.899, 6.18, 6.951], [8.072, 3.579, 10.206], [9.299, 10.493, 7.423], [2.658, 6.104, 14.371], [3.542, 4.449, 17.899], [4.262, 9.457, 12.59], [9.624, 7.906, 7.51], [9.69, 10.417, 10.852], [1.807, 8.093, 11.624], [8.468, 2.619, 11.45], [5.28, 9.978, 10.126], [0.422, 7.996, 5.145], [2.872, 0.263, 10.496], [6.197, 5.76, 10.903], [5.196, 6.295, 9.754], [3.931, 3.467, 7.055], [6.352, 2.299, 7.155], [4.395, 0.877, 6.244], [0.125, 0.099, 5.087], [2.744, 9.601, 5.294], [7.469, 2.726, 12.699], [0.908, 2.285, 11.636], [9.46, 7.758, 5.875], [9.127, 9.433, 12.01], [7.792, 2.586, 6.501], [8.871, 6.288, 5.654], [6.124, 6.371, 13.69], [3.213, 6.231, 12.861], [8.288, 6.349, 12.497], [8.246, 1.367, 5.512], [5.586, 9.509, 11.639], [8.867, 2.793, 7.712], [1.839, 4.728, 14.543], [2.251, 5.004, 8.586], [7.91, 5.144, 8.036], [0.66, 7.514, 15.868], [3.472, 9.816, 8.067], [10.217, 9.554, 9.581], [1.785, 2.503, 18.647], [2.954, 7.717, 18.344], [1.5, 9.532, 23.91], [5.765, 6.027, 19.872], [7.892, 2.188, 16.284], [6.68, 10.47, 12.365], [3.28, 6.027, 20.217], [6.743, 6.034, 23.913], [3.185, 9.629, 20.088], [0.427, 2.301, 20.098], [1.815, 7.781, 22.093], [9.558, 9.537, 23.86], [9.555, 6.041, 23.868], [8.512, 0.669, 18.325], [3.271, 1.062, 18.242], [5.596, 0.784, 23.481], [4.345, 4.291, 21.9], [8.187, 6.037, 22.391], [5.678, 9.599, 19.946], [4.497, 7.809, 19.728], [4.345, 0.784, 21.895], [7.071, 4.286, 22.097], [7.243, 6.046, 18.466], [7.07, 0.785, 22.097], [5.789, 7.831, 18.098], [4.301, 6.044, 23.858], [8.535, 4.37, 18.291], [9.078, 4.764, 14.962], [5.599, 4.285, 23.485], [4.652, 0.888, 19.798], [7.069, 7.786, 22.099], [4.64, 4.283, 19.767], [1.818, 0.784, 22.093], [9.597, 0.785, 21.907], [9.557, 2.535, 23.862], [6.744, 9.536, 23.913], [1.816, 4.288, 22.087], [2.933, 9.533, 22.377], [4.302, 9.536, 23.85], [9.902, 0.606, 19.784], [2.179, 9.664, 18.18], [0.353, 0.783, 23.488], [9.596, 4.288, 21.908], [5.595, 7.785, 23.485], [0.91, 6.106, 16.689], [0.353, 4.284, 23.488], [6.749, 6.075, 16.293], [0.35, 7.782, 23.491], [0.495, 9.324, 19.625], [1.499, 6.03, 23.911], [8.426, 9.549, 20.278], [1.5, 2.537, 23.904], [2.805, 1.876, 15.452], [3.288, 2.585, 20.231], [7.383, 2.54, 18.382], [2.936, 6.035, 22.38], [8.185, 9.536, 22.389], [4.302, 2.536, 23.849], [9.906, 4.275, 19.816], [6.744, 2.535, 23.909], [3.891, 6.182, 15.454], [1.613, 10.432, 14.021], [8.187, 2.535, 22.387], [9.675, 7.821, 19.87], [2.934, 2.537, 22.375], [5.827, 2.587, 19.919], [8.483, 2.557, 20.152], [9.598, 7.782, 21.907], [0.313, 6.332, 19.369], [2.034, 5.888, 18.427], [7.116, 9.484, 18.476], [4.345, 7.784, 21.897], [9.49, 0.05, 16.159], [0.264, 2.063, 14.922], [0.268, 4.038, 15.564], [4.408, 1.046, 16.347], [5.647, 0.458, 14.926], [6.039, 4.232, 18.06], [8.464, 5.991, 20.281], [2.341, 9.863, 12.192], [5.112, 4.794, 16.288], [5.541, 8.418, 15.462], [5.871, 0.946, 18.006], [0.531, 3.411, 17.383], [8.472, 0.485, 14.098], [0.859, 8.835, 16.8], [1.437, 4.316, 19.498], [6.994, 1.945, 14.534], [8.386, 7.776, 18.339], [8.167, 6.452, 14.491], [1.967, 2.204, 12.864], [3.734, 9.693, 16.598], [0.745, 0.744, 18.069], [1.745, 7.433, 14.646], [7.343, 9.499, 16.529]]}, "structure_after_r2SCAN": {"cell_angstrom": [10.5, 10.5, 29.0], "elements": "O O O O Si Si O Si Si Si Si O O Si O O O O Si O O O Si O O O Si Si O Si Si Si Si O O O O Si O O O Si O Si O O O O Si O O O O O O Si Si O Si O O O O O Si O O O O Si O O Hf O O O O O O O O O O O O O O Hf O Hf O Hf O O Hf O O O O O Hf Hf O Hf O O O O O Hf O Hf Hf Hf O Hf O Hf O Hf O O O O O O Hf Hf Hf O Hf O O O Hf Hf Hf O O O O Hf Hf O Nd O Zr Zr O O O Zr Zr Nd O O O O O Zr O Zr O O O O O", "tags": "11100110101111110100100100100100010101110111101110000011010011101010010111211112112221122211221212112121222222211222121212121112221211212112111211111111111111111111111", "positions_angstrom": [[1.552, 3.066, 10.259], [7.578, 8.76, 14.018], [10.054, 8.116, 15.01], [1.158, 9.436, 7.164], [10.282, 9.322, 7.971], [6.71, 6.603, 12.224], [5.665, 3.339, 15.27], [3.871, 9.848, 6.479], [1.804, 1.832, 14.278], [7.702, 5.45, 6.43], [3.997, 0.139, 9.384], [5.95, 8.026, 12.007], [1.522, 5.632, 10.968], [8.073, 9.946, 13.059], [3.798, 6.907, 10.307], [10.012, 3.048, 11.897], [6.388, 6.367, 6.231], [0.599, 0.738, 11.421], [8.786, 3.986, 8.823], [4.925, 8.612, 6.309], [10.237, 4.597, 9.19], [4.45, 1.598, 8.8], [5.206, 7.167, 6.992], [8.712, 1.176, 10.634], [5.641, 7.363, 8.557], [8.546, 9.056, 5.391], [2.623, 6.752, 11.4], [4.771, 2.083, 7.287], [7.656, 3.997, 5.696], [1.244, 4.59, 9.751], [1.164, 9.407, 5.553], [3.706, 4.853, 7.887], [9.131, 0.048, 5.794], [4.853, 4.88, 9.018], [3.899, 6.18, 6.951], [8.025, 3.593, 10.166], [9.299, 10.493, 7.423], [2.932, 6.402, 14.322], [3.636, 4.669, 17.871], [4.249, 9.792, 12.704], [9.624, 7.906, 7.51], [9.763, 10.463, 10.817], [1.874, 8.165, 11.63], [8.504, 2.646, 11.371], [5.233, 9.893, 10.178], [0.422, 7.996, 5.145], [2.867, 0.26, 10.512], [6.234, 5.854, 10.878], [5.192, 6.299, 9.729], [3.931, 3.467, 7.055], [6.352, 2.299, 7.155], [4.395, 0.877, 6.244], [0.125, 0.099, 5.087], [2.744, 9.601, 5.294], [7.496, 2.816, 12.59], [0.936, 2.363, 11.562], [9.46, 7.758, 5.875], [9.228, 9.492, 11.994], [7.792, 2.586, 6.501], [8.871, 6.288, 5.654], [6.39, 5.945, 13.718], [3.395, 6.352, 12.778], [8.305, 6.711, 12.375], [8.246, 1.367, 5.512], [5.531, 9.548, 11.735], [8.867, 2.793, 7.712], [2.088, 5.055, 14.571], [2.251, 5.004, 8.586], [7.91, 5.144, 8.036], [1.002, 7.972, 15.711], [3.472, 9.816, 8.067], [10.277, 9.577, 9.573], [2.193, 3.086, 18.545], [3.29, 8.193, 18.172], [1.922, 10.034, 23.719], [6.111, 6.52, 19.641], [8.249, 2.687, 16.094], [6.771, 10.463, 12.233], [3.651, 6.528, 20.016], [7.164, 6.535, 23.722], [3.574, 10.133, 19.887], [0.862, 2.774, 19.998], [2.236, 8.283, 21.902], [9.98, 10.038, 23.669], [9.976, 6.543, 23.676], [8.903, 1.195, 18.116], [3.642, 1.589, 18.086], [6.017, 1.286, 23.29], [4.767, 4.793, 21.709], [8.609, 6.539, 22.2], [6.064, 10.103, 19.805], [4.848, 8.315, 19.538], [4.767, 1.286, 21.704], [7.492, 4.788, 21.906], [7.583, 6.569, 18.262], [7.491, 1.287, 21.906], [6.133, 8.393, 17.92], [4.723, 6.546, 23.667], [8.785, 4.898, 18.066], [9.384, 5.184, 14.823], [6.021, 4.787, 23.294], [5.04, 1.386, 19.611], [7.491, 8.288, 21.908], [4.977, 4.775, 19.5], [2.24, 1.286, 21.902], [10.019, 1.287, 21.716], [9.978, 3.037, 23.671], [7.166, 10.038, 23.722], [2.237, 4.79, 21.896], [3.355, 10.035, 22.186], [4.724, 10.038, 23.659], [10.307, 1.146, 19.58], [2.513, 10.165, 18.022], [0.774, 1.285, 23.297], [10.018, 4.79, 21.717], [6.016, 8.287, 23.294], [1.191, 6.572, 16.538], [0.775, 4.786, 23.297], [7.234, 6.733, 16.063], [0.772, 8.284, 23.3], [0.861, 9.83, 19.436], [1.921, 6.532, 23.72], [8.822, 10.078, 20.091], [1.921, 3.039, 23.713], [3.025, 2.204, 15.241], [3.693, 3.071, 20.088], [7.736, 3.064, 18.136], [3.357, 6.537, 22.188], [8.607, 10.037, 22.198], [4.724, 3.038, 23.658], [10.241, 4.762, 19.584], [7.165, 3.037, 23.718], [4.21, 6.506, 15.36], [1.552, 10.744, 14.049], [8.609, 3.037, 22.196], [10.043, 8.321, 19.676], [3.356, 3.039, 22.184], [6.211, 3.137, 19.626], [8.887, 3.057, 19.903], [10.019, 8.284, 21.716], [0.638, 6.85, 19.093], [2.39, 6.34, 18.284], [7.52, 10.053, 18.357], [4.766, 8.286, 21.706], [9.875, 0.457, 15.999], [0.463, 2.477, 14.946], [0.486, 4.456, 15.593], [4.653, 1.578, 16.204], [5.895, 0.747, 14.876], [6.286, 4.821, 17.652], [8.828, 6.491, 20.079], [2.333, 9.954, 12.261], [5.778, 5.295, 15.639], [5.846, 8.965, 15.611], [6.243, 1.386, 17.829], [0.669, 3.958, 17.477], [8.665, 0.672, 13.95], [1.148, 9.294, 16.647], [1.749, 4.862, 19.483], [7.255, 2.183, 14.465], [8.725, 8.297, 18.176], [8.544, 6.895, 14.356], [2.017, 2.418, 12.756], [3.995, 10.184, 16.481], [1.139, 1.276, 17.876], [2.138, 7.825, 14.527], [7.766, 10.012, 16.396]]}, "notes_on_the_results": {"known_limit": "Where our DFT code holds a lanthanide's 4f shell in the core, it uses pslibrary's PAW files with an added f projector. That projector was set by agreement with VASP, so a repeat in VASP isn't wholly independent. "}, "run_times": ["melt and quench of 2 cells with the learned potential PET-MAD, 64 runs (167 atoms): 2,151 to 5,577 s each on 4 vCPUs (AMD EPYC, Intel Xeon).", "r²SCAN relaxation in our DFT code, 128 runs (167 atoms): 138 to 775 s each on 16 vCPUs (AMD EPYC, Intel Xeon).", "HSE06 single point in our DFT code, 4 runs (167 atoms): 468 to 963 s each on 16 vCPUs (AMD EPYC, Intel Xeon)."]}